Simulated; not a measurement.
{"formula": "LuVO4", "space_group": "I4_1/amd", "property": "Seebeck coefficient against doping and temperature", "of": {"carriers": "holes"}, "method": {"name": "Boltzmann equation at a constant relaxation time, on HSE06's bands with spin–orbit coupling", "program": "The DFT code and BoltzTraP2 26.3.1", "known_error": "In our only tests with gaps over 1 eV in r²SCAN, on three oxides and TiCoSb, whose gaps reach 2.2 eV, it fell short of all 14 measured coefficients, typically by a third. Our tests had bands that were fitted to HSE06's levels at fewer k-points."}, "notes": ["Each mass is that of one parabolic band with as many holes and the same conductivity or Seebeck coefficient.", "The values without an axis are for grains of all orientations side by side.", "While one sign of carrier conducts, the coefficient depends on how the relaxation time changes with energy, and not on its length. The second set of values has scattering in proportion to the density of states, which in doped crystals missed measurements by more, nearly always falling short, and sometimes had the wrong sign.", "Doping only moves the Fermi level in the static crystal's bands, which is crude at 10²¹ per cm³. Phonon drag and polarons are left out, and whether the crystal can be so doped or so heated isn't calculated.", "The remaining notes are on the crystal's structure and ground state.", "In our tests on thirteen oxides of pentavalent V, the gap in r²SCAN was from 13% narrower than the measured one to 30% wider, and more often wider."], "caution": "Some of these results are doubtful; see the notes after them.", "values": {"net_doping_per_cm3": [1e+18, 1e+19, 1e+20, 1e+21], "seebeck_coefficient_microvolt_per_K": {"300 K": [715, 517, 320, 140], "600 K": [816, 618, 421, 232], "900 K": [873, 674, 476, 282]}, "seebeck_coefficient_with_scattering_by_density_of_states_microvolt_per_K": {"300 K": [674, 475, 279, 95], "600 K": [753, 555, 358, 168], "900 K": [812, 614, 416, 225]}, "seebeck_coefficient_by_axis_microvolt_per_K": {"a": {"300 K": [706, 508, 311, 132], "600 K": [808, 610, 412, 225], "900 K": [867, 668, 470, 277]}, "c": {"300 K": [750, 551, 353, 164], "600 K": [841, 642, 444, 250], "900 K": [888, 690, 491, 295]}}, "conductivity_over_relaxation_time_1e18_per_ohm_m_s": {"300 K": [0.0065, 0.065, 0.65, 6.5], "600 K": [0.0063, 0.063, 0.63, 6.2], "900 K": [0.006, 0.06, 0.6, 5.9]}, "conductivity_over_relaxation_time_by_axis_1e18_per_ohm_m_s": {"a": {"300 K": [0.0078, 0.078, 0.77, 7.4], "600 K": [0.007, 0.07, 0.7, 6.8], "900 K": [0.0064, 0.064, 0.64, 6.3]}, "c": {"300 K": [0.0039, 0.04, 0.41, 4.8], "600 K": [0.0049, 0.049, 0.49, 5.2], "900 K": [0.0051, 0.051, 0.51, 5.2]}}, "fermi_level_below_the_valence_band_top_eV": {"300 K": [-0.15, -0.09, -0.03, 0.05], "600 K": [-0.36, -0.24, -0.12, 0.02], "900 K": [-0.59, -0.41, -0.23, -0.04]}, "conductivity_mass_in_electron_masses": {"300 K": [4.3, 4.3, 4.3, 4.3], "600 K": [4.5, 4.5, 4.5, 4.5], "900 K": [4.7, 4.7, 4.7, 4.7]}, "seebeck_mass_in_electron_masses": {"300 K": [5.6, 5.6, 5.5, 5.5], "600 K": [6.1, 6.1, 6.1, 6.3], "900 K": [6.3, 6.3, 6.3, 6.3]}, "highest_power_factor_over_relaxation_time_1e10_W_per_m_K2_s": {"300 K": 13, "600 K": 33, "900 K": 47}, "doping_at_that_power_factor_per_cm3": {"300 K": 1e+21, "600 K": 1e+21, "900 K": 1e+21}, "seebeck_coefficient_at_that_power_factor_microvolt_per_K": {"300 K": 140, "600 K": 232, "900 K": 282}, "gap_of_these_bands_eV": 4.48}, "structure": {"origin_choice": 2, "cell": {"a": 7.017, "c": 6.214}, "sites": [["Lu", "4a", 0, 0.75, 0.125], ["V", "4b", 0, 0.25, 0.375], ["O", "16h", 0, 0.0632, 0.1995]], "relaxed_in": "r²SCAN", "starting_structure": "a measured one from the Crystallography Open Database"}, "ground_state": {"method": "r²SCAN", "program": "dft", "energy_above_hull_meV_per_atom": 0, "magnetic_order": "none"}, "notes_on_the_results": {"notes": ["HSE06's levels were calculated at every k-point. A rough fit to them, from r²SCAN's bands, served only to choose the first of those k-points.", "The bands have a gap of 4.48 eV, against a gap of 3.32 eV in r²SCAN with spin–orbit coupling.", "Within 0.3 eV of their top, the valence bands have maxima at Γ (one valley), at a point near k = (0, 0, 0.36) (2 valleys, 0.15 eV lower), at a point near k = (0, 0, 0.36) (2 valleys, 0.19 eV lower) and at a point near k = (0.5, 0.5, 0.14) (4 valleys, 0.30 eV lower). Here k is in the reciprocal axes of the conventional cell. Valleys with a barrier of under 15 meV between them count as one. Where two bands cross, the interpolation can make the crossing look like a valley.", "The sums count the calculated bands' states within 1.2 eV of the band edges, with BoltzTraP2's limit on the Fermi function's argument (fd._FD_XMAX) set to 60. For the second set, our script finds the mean squared velocity at each energy in bins of 0.005 meV, on up to eight randomly shifted k-meshes.", "BoltzTraP2 interpolated the bands from 81 k-points that symmetry leaves distinct, and misses further points near the edges by about 1 meV. As a check, the sums were repeated with those further points in the interpolation, with other random shifts. That changes the given tables of Seebeck coefficients and conductivities by 1% or less, with a coefficient's size taken as at least 86 μV/K and at most 500.", "The highest power factor is sought among the dopings of 10¹⁷ to 10²¹ per cm³ that give the coefficient the carriers' own sign, and leave the Fermi level within 0.5 eV of the gap. At 300, 600 and 900 K it is still rising at one of those limits."]}, "run_times": {"this_property": ["r²SCAN+SOC single point with band energies, 3 runs (12 atoms, 4×4×4 k-mesh): from 23 s (bands at 36 k-points) to 52 s (bands at 56 k-points) on 16 vCPUs, summing to 1.7 min.", "r²SCAN+SOC single point with band energies (12 atoms, 4×4×4 k-mesh, bands at 6 k-points): 42 s on 4 vCPUs (AMD EPYC).", "Gaussian-process model of a hybrid's correction to the bands, 4 runs: 1 to 3 s each on 4 vCPUs (AMD EPYC), summing to 8 s.", "HSE06+SOC single point with band energies, 3 runs (12 atoms, 3×3×3 k-mesh, light settings): from 4.3 min (bands at 12 k-points) to 8.6 min (bands at 18 k-points) on 16 vCPUs, summing to 17 min.", "HSE06+SOC single point with band energies, 2 runs (12 atoms, 3×3×3 k-mesh, light settings): 4.8 min (bands at 72 k-points) and 5.2 min (bands at 71 k-points) on 16 vCPUs (Intel Xeon).", "BoltzTraP2, band interpolation and Boltzmann transport, 2 runs (12 atoms, 12 bands): 29 s (105 irreducible k-points) and 32 s (81 irreducible k-points) on 4 vCPUs (AMD EPYC).", "BoltzTraP2, band interpolation and search for valleys (12 atoms, 12 bands, 81 irreducible k-points): 4 s on 4 vCPUs (AMD EPYC).", "Together these used 7.9 vCPU-hours."]}}